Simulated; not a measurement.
{"title": "Diffusion of Hf through TiC, by Ti vacancies", "series": ["Guests in TiC, on the Ti site", "Hf in conducting carbides, on a metal's site"], "method": "Plane-wave PAW DFT in our DFT code, in a neutral periodic cell of the ideal crystal, of fixed size, at 0 K, with no zero-point energy or spin–orbit coupling. The learned potentials PET-MAD-S 1.6 and PET-OMat-S 1.0 proposed starting structures, and give none of the values. r²SCAN relaxed them with quicker settings: a 2×2×2 k-mesh, a smearing of 0.2 eV, coarser grids, larger cores for a host's late metals, and plane waves that fade out around 390 eV. r²SCAN's energies are single points at those structures, on a 6×6×6 mesh (interpolated from a coarser one) with that cutoff at 390 eV and a search for lower electronic and magnetic states, and are extrapolated from a smearing of 0.1 eV to none. PBEsol, RPBE and optB86b-vdW gave single points on the coarse mesh, with spin only where r²SCAN has moments and with those structures stretched to each one's own lattice, and take r²SCAN's correction for the mesh.", "search": "As the barrier was high, each potential led a search of its own. In the one that is kept, the potential found 147 forms and tried 491 paths between them. Over both, r²SCAN made 119 relaxations, screened the saddles that could matter by single points, and made 74 climbing-image elastic bands, from bent starts. No saddle's vibrations were calculated. The search allows one vacancy, within 5.6 Å of the guest, and at most one host atom on a wrong site, so it leaves out clusters of vacancies. This is diffusion through the perfect lattice, while in a real film grain boundaries are often much faster.", "definitions": "The migration barrier is the highest saddle of the lowest path found on which the guest can travel without end, over the defect's lowest form. The pair has to travel as a whole, so the vacancy must also get round the guest, or leave it and come back. A binding energy is positive where the two attract. The activation energies are the highest saddle over the lone guest on its site, with and without the cost of making the vacancy, and hold at low temperature while few guests are paired. But where a vacancy costs less than the binding energy, most guests on these sites are paired in equilibrium, so the one with equilibrium vacancies counts from the pair, and equals the migration barrier. Clusters aren't allowed for. A guest that prefers another sort of site has to pay that difference too. A removed host atom goes to a reservoir at either of two limits. Each is where the host meets that pure element (hexagonal close-packed Ti; diamond) or, if that comes first, where the other element's vacancies cost nothing. Each method has its own limits, which are named as in r²SCAN. These are outer bounds, which ignore antisites, the host's other compounds and any that the guest would form. A relaxation volume is by how much the defect would swell a free crystal, and directions are on the conventional cell's three axes.", "known_errors": "Against measurements, the main method's activation energies with equilibrium vacancies, taken at a pure element's chemical potential or midway between the two and not at these records' narrower limits, were 51% off on average (2.25 eV, and at worst 101% too high, for Mo in MoSi₂) for 10 cases in TiC, ZrC, NbC, NiAl, MoSi₂, TiSi₂, CoSi₂ and TiN, and 9 were too high. That misses our mark for the values. The other functionals erred alike. The cell's size and the search's limits explain a part. The rest, which wasn't tested, is probably that real samples are off stoichiometry, and diffuse by clusters of defects or along boundaries. So diffusion in a real film may be many decades faster. The barrier wasn't checked apart from the other terms. In tests, a final mesh 1.6 times as dense moved 9 barriers by 0.01 eV on average (0.4% of their size, and 0.03 eV at most), and 21 vacancies' formation energies by 0.03 eV on average (1.4% of their size, and 0.13 eV at most). Cells of twice the size moved 14 barriers by 0.09 eV on average (3.0% of their size, and 0.39 eV at most), and 12 vacancies' formation energies by 0.07 eV on average (2.3% of their size, and 0.29 eV at most). VASP in our DFT code's place moved 7 barriers by 0.01 eV on average (0.3% of their size, and 0.02 eV at most), and 4 vacancies' formation energies by 0.01 eV on average (0.3% of their size, and 0.02 eV at most). The search can miss a lower path or form. Of 53 routes that a test searched again, twice as hard and with other potentials, 4 ended with a saddle or a resting form over 0.1 eV lower, and 2 with one that much higher, by up to 23% of the barrier. Binding energies are less sure in proportion. The denser mesh moved 7 of them by 0.03 eV on average (9% of their size, and 0.06 eV at most), and the larger cells moved 10 by 0.04 eV (10%, and 0.14 eV at most).", "host": {"name": "TiC", "structure": "rock salt", "space_group": "Fm-3m (225)", "r²SCAN lattice constants, Å": [4.328, 4.328, 4.328], "r²SCAN bulk modulus, GPa": 263, "supercell": "128 sites, at least 12.24 Å from their images", "formation energy, eV per atom": {"r²SCAN": -1.04, "PBEsol": -0.93, "RPBE": -0.88, "optB86b-vdW": -0.97}, "r²SCAN mean Bader charges, e": {"Ti": 1.79, "C": -1.79}, "r²SCAN chemical potentials, in eV from the pure elements'": {"Ti-rich (where C vacancies cost nothing)": {"Ti": -1.29, "C": -0.8}, "C-rich": {"Ti": -2.09, "C": 0.0}}}, "values": {"migration barrier, eV": {"r²SCAN": 5.91, "PBEsol": 6.33, "RPBE": 5.8, "optB86b-vdW": 5.86}, "vacancy's formation energy, eV": {"against pure Ti": {"r²SCAN": 6.41, "PBEsol": 5.8, "RPBE": 5.31, "optB86b-vdW": 6.28}, "Ti-rich (where C vacancies cost nothing)": {"r²SCAN": 5.12, "PBEsol": 4.61, "RPBE": 4.05, "optB86b-vdW": 5.2}, "C-rich": {"r²SCAN": 4.32, "PBEsol": 3.94, "RPBE": 3.55, "optB86b-vdW": 4.34}}, "activation energy with equilibrium vacancies, eV": {"Ti-rich (where C vacancies cost nothing)": {"r²SCAN": 10.93, "PBEsol": 10.83, "RPBE": 9.76, "optB86b-vdW": 10.95}, "C-rich": {"r²SCAN": 10.13, "PBEsol": 10.16, "RPBE": 9.26, "optB86b-vdW": 10.09}}, "the lone vacancy": "It rebuilds itself, which gains 3.09 eV in r²SCAN with the quicker settings. Empty or shared sites: Ti, C, C. An atom of C lies off the sites, 1.49 Å from an atom of C. An atom of C lies off the sites, 1.49 Å from an atom of C.", "binding energy of the lowest pair, eV": {"r²SCAN": 0.11, "PBEsol": 0.11, "RPBE": 0.1, "optB86b-vdW": 0.11}, "activation energy at a fixed concentration of vacancies, eV": {"r²SCAN": 5.81, "PBEsol": 6.22, "RPBE": 5.7, "optB86b-vdW": 5.75}, "the path's highest hop that moves the guest": {"in which": "the guest moves 2.04 Å", "its top over the lowest pair, eV": {"r²SCAN": 5.91, "PBEsol": 6.07, "RPBE": 5.62, "optB86b-vdW": 5.86}}, "directions": "That barrier is for travel in all three dimensions.", "agreement": "r²SCAN, PBEsol, RPBE and optB86b-vdW put the migration barrier from 5.80 to 6.33 eV, a spread of 9% of r²SCAN's value."}, "rates": {"about": "Each is log₁₀ of a rate in s⁻¹, as ν exp(−E/kT) with that functional's energy. ν is 3.3 THz, the frequency in a sine-shaped well of the limiting hop's r²SCAN height, length and mass. That leaves out the entropy and the number of equivalent hops, which can add two or more decades, and an error of 0.1 eV is 0.75 decades at 400 °C.", "one pair's passages over the highest saddle": {"100 °C": {"r²SCAN": -67.3, "PBEsol": -73.0, "RPBE": -65.8, "optB86b-vdW": -66.6}, "400 °C": {"r²SCAN": -31.7, "PBEsol": -34.9, "RPBE": -30.9, "optB86b-vdW": -31.4}, "800 °C": {"r²SCAN": -15.2, "PBEsol": -17.2, "RPBE": -14.7, "optB86b-vdW": -15.0}}}, "the lowest form, in r²SCAN": {"form": "The guest is on a site of Ti, 0.02 Å from its centre. Empty or shared sites: Ti (4.3 Å from the guest), C (4.8 Å from the guest), C (4.8 Å from the guest). An atom of C (3.8 Å from the guest) lies off the sites, 1.49 Å from an atom of C. An atom of C (4.9 Å from the guest) lies off the sites, 1.49 Å from an atom of C.", "guest's nearest atoms' distances, Å": {"C": [2.21, 2.21, 2.22, 2.22, 2.22, 2.37]}, "guest's Bader charge, e": 2.02, "guest's Bader volume, Å³": 10.5, "guest's moment, μB": 0.0, "relaxation volume, Å³": 3.8, "atoms around the guest (x y z from it, Å)": "C -2.21 0.00 -0.01; C -0.02 0.00 2.21; C 0.02 2.22 -0.01; C 0.02 -2.22 -0.01; C 0.00 0.00 -2.22; C 2.37 0.00 0.05; Ti 2.06 -2.21 0.00; Ti 2.06 2.21 0.00; Ti 2.09 0.00 2.24; Ti -2.19 0.00 2.16; Ti -2.19 -2.16 -0.01; Ti -2.19 2.16 -0.01; Ti 2.15 0.00 -2.21; Ti -0.03 2.19 2.18; Ti -0.03 -2.19 2.18; Ti -0.03 2.17 -2.20; Ti -0.03 -2.18 -2.20; Ti -2.19 0.00 -2.19"}, "the highest saddle, in r²SCAN": {"on a hop in which": "the guest moves 2.04 Å", "guest's nearest atoms' distances, Å": {"C": [2.0, 2.07, 2.22, 2.45]}, "guest's Bader charge, e": 1.75, "guest's Bader volume, Å³": 13.1, "guest's moment, μB": 0.0, "relaxation volume, Å³": 11.8, "atoms around the guest (x y z from it, Å)": "C -0.22 1.72 -1.00; C -1.19 -1.68 -0.24; C 1.99 -0.63 -0.75; C -2.20 -0.78 -0.75; C -1.80 1.37 1.39; Ti 2.19 -0.68 1.41; Ti 2.05 1.57 -0.86; C 1.93 1.39 1.34; C -0.35 -2.72 -0.75; Ti -2.34 1.55 -0.90; Ti -2.52 -0.77 1.43; C -0.87 2.29 1.82; C -0.23 -0.68 -3.03; Ti -0.26 -2.95 1.41; Ti -0.21 1.48 -3.02; Ti 1.95 -2.79 -0.78"}, "path": {"about": "Energies here are r²SCAN's with the quicker settings, over form A, which is the lowest with the final ones. These hops can be repeated without end, and each round advances the guest by 1.53 Å along [1 -1 0] on average.", "forms": {"A": {"energy, eV": 0.0, "form": "The guest is on a site of Ti, 0.02 Å from its centre. Empty or shared sites: Ti (4.3 Å from the guest), C (4.8 Å from the guest), C (4.8 Å from the guest). An atom of C (3.8 Å from the guest) lies off the sites, 1.49 Å from an atom of C. An atom of C (4.9 Å from the guest) lies off the sites, 1.49 Å from an atom of C."}, "B": {"energy, eV": 0.09, "form": "The guest is on a site of Ti, 0.01 Å from its centre. Empty or shared sites: C (2.2 Å from the guest), Ti (3.1 Å from the guest), C (4.8 Å from the guest). An atom of C (2.8 Å from the guest) lies off the sites, 1.49 Å from an atom of C. An atom of C (3.5 Å from the guest) lies off the sites, 1.49 Å from an atom of C."}, "C": {"energy, eV": 1.26, "form": "The guest is on a site of Ti, 0.06 Å from its centre. Empty or shared sites: Ti (3.0 Å from the guest), C (4.8 Å from the guest). An atom of C (3.3 Å from the guest) lies off the sites, 1.49 Å from an atom of C."}, "D": {"energy, eV": 1.2, "form": "The guest is on a site of Ti, 0.02 Å from its centre. Empty or shared sites: Ti (3.0 Å from the guest), C (3.7 Å from the guest), C (4.8 Å from the guest). An atom of C (3.0 Å from the guest) lies off the sites, 1.44 Å from an atom of C. An atom of C (3.1 Å from the guest) lies off the sites, 1.48 Å from an atom of C."}, "E": {"energy, eV": 1.35, "form": "The guest is on a site of Ti, 0.03 Å from its centre. Empty or shared sites: C (3.8 Å from the guest), C (4.9 Å from the guest). An atom of C (2.5 Å from the guest) stands on a site of Ti. An atom of C (3.9 Å from the guest) lies off the sites, 1.43 Å from an atom of C."}, "F": {"energy, eV": 1.72, "form": "The guest is on a site of Ti, 0.07 Å from its centre. Empty or shared sites: Ti (3.0 Å from the guest), C (3.7 Å from the guest), C (4.8 Å from the guest). An atom of C (3.0 Å from the guest) lies off the sites, 1.36 Å from an atom of C. An atom of C (3.9 Å from the guest) lies off the sites, 1.36 Å from an atom of C."}, "G": {"energy, eV": 1.16, "form": "The guest is on a site of Ti, 0.06 Å from its centre. Empty or shared sites: Ti (3.0 Å from the guest), C (3.7 Å from the guest), C (4.8 Å from the guest). An atom of C (3.0 Å from the guest) lies off the sites, 1.49 Å from an atom of C. An atom of C (3.9 Å from the guest) lies off the sites, 1.43 Å from an atom of C."}, "H": {"energy, eV": 1.29, "form": "The guest is on a site of Ti, 0.04 Å from its centre. Empty or shared sites: Ti (3.0 Å from the guest), C (3.7 Å from the guest). An atom of C (3.2 Å from the guest) lies off the sites, 1.49 Å from an atom of C."}, "I": {"energy, eV": 1.54, "form": "The guest is on a site of Ti, 0.06 Å from its centre. Empty or shared sites: Ti (3.0 Å from the guest), C (3.7 Å from the guest). An atom of C (3.3 Å from the guest) lies off the sites, 1.34 Å from an atom of C."}, "J": {"energy, eV": 4.16, "form": "The guest is on a site of Ti, 0.04 Å from its centre. Empty or shared sites: C (3.7 Å from the guest), Ti (5.3 Å from the guest). An atom of C (3.6 Å from the guest) lies off the sites, 1.59 Å from an atom of C."}, "K": {"energy, eV": 3.19, "form": "The guest is on a site of Ti, 0.0 Å from its centre. Empty site: Ti (5.3 Å from the guest)."}, "L": {"energy, eV": 1.61, "form": "The guest is on a site of Ti, 0.05 Å from its centre. Empty or shared sites: Ti (3.0 Å from the guest), C (4.8 Å from the guest). An atom of C (3.8 Å from the guest) lies off the sites, 1.34 Å from an atom of C."}, "M": {"energy, eV": 3.76, "form": "The guest is on a site of Ti, 0.07 Å from its centre. Empty or shared sites: C (2.2 Å from the guest), Ti (3.1 Å from the guest), C (4.9 Å from the guest). An atom of C (2.2 Å from the guest) lies off the sites, 1.47 Å from an atom of C. An atom of C (4.1 Å from the guest) lies off the sites, 1.4 Å from an atom of C."}, "N": {"energy, eV": 4.15, "form": "The guest is on a site of Ti, 0.16 Å from its centre. Empty or shared sites: C (2.2 Å from the guest), Ti (3.0 Å from the guest), C (4.8 Å from the guest). An atom of C (2.2 Å from the guest) lies off the sites, 1.52 Å from an atom of C. An atom of C (4.0 Å from the guest) lies off the sites, 1.4 Å from an atom of C."}, "O": {"energy, eV": 5.07, "form": "The guest lies off the sites, 1.03 Å from the nearest. Empty or shared sites: Ti (1.0 Å from the guest), C (1.4 Å from the guest), Ti (2.1 Å from the guest), C (2.9 Å from the guest). An atom of C (2.2 Å from the guest) lies off the sites, 1.44 Å from an atom of C. An atom of C (2.5 Å from the guest) lies off the sites, 1.39 Å from an atom of C."}, "P": {"energy, eV": 5.2, "form": "The guest lies off the sites, 0.94 Å from the nearest. Empty or shared sites: Ti (0.9 Å from the guest), C (1.5 Å from the guest), Ti (2.2 Å from the guest), C (2.8 Å from the guest). An atom of C (2.2 Å from the guest) lies off the sites, 1.44 Å from an atom of C. An atom of C (2.5 Å from the guest) lies off the sites, 1.38 Å from an atom of C."}, "Q": {"energy, eV": 5.03, "form": "The guest is on a site of Ti, 0.12 Å from its centre. Empty or shared sites: C (2.1 Å from the guest), C (2.3 Å from the guest), Ti (2.9 Å from the guest). An atom of C (2.2 Å from the guest) lies off the sites, 1.46 Å from an atom of C. An atom of C (3.6 Å from the guest) lies off the sites, 1.34 Å from an atom of C."}, "R": {"energy, eV": 1.29, "form": "The guest is on a site of Ti, 0.04 Å from its centre. Empty or shared sites: C (2.2 Å from the guest), Ti (3.0 Å from the guest). An atom of C (3.9 Å from the guest) lies off the sites, 1.49 Å from an atom of C."}, "S": {"energy, eV": 1.26, "form": "The guest is on a site of Ti, 0.02 Å from its centre. Empty or shared sites: C (2.2 Å from the guest), Ti (3.0 Å from the guest). An atom of C (3.2 Å from the guest) lies off the sites, 1.49 Å from an atom of C."}}, "hops": [{"from": "B", "to": "C", "in which": "an atom of C moves 2.06 Å", "top, eV": 2.39}, {"from": "C", "to": "D", "in which": "an atom of C moves 1.62 Å", "top, eV": 2.2}, {"from": "D", "to": "E", "in which": "an atom of C moves 0.99 Å and an atom of C moves 0.98 Å", "top, eV": 2.1}, {"from": "E", "to": "F", "in which": "an atom of C moves 1.02 Å", "top, eV": 1.85}, {"from": "F", "to": "G", "in which": "an atom of C moves 1.12 Å", "top, eV": 1.82}, {"from": "G", "to": "H", "in which": "an atom of C moves 1.65 Å", "top, eV": 2.2}, {"from": "H", "to": "I", "in which": "an atom of C moves 0.79 Å", "top, eV": 1.73}, {"from": "I", "to": "J", "in which": "an atom of Ti moves 3.12 Å", "top, eV": 5.88}, {"from": "J", "to": "K", "in which": "an atom of C moves 2.04 Å", "top, eV": 5.45}, {"from": "K", "to": "J", "in which": "an atom of C moves 2.04 Å", "top, eV": 5.45}, {"from": "J", "to": "I", "in which": "an atom of Ti moves 3.12 Å", "top, eV": 5.88}, {"from": "I", "to": "H", "in which": "an atom of C moves 0.79 Å", "top, eV": 1.73}, {"from": "H", "to": "G", "in which": "an atom of C moves 1.65 Å", "top, eV": 2.2}, {"from": "G", "to": "F", "in which": "an atom of C moves 1.12 Å", "top, eV": 1.82}, {"from": "F", "to": "E", "in which": "an atom of C moves 1.02 Å", "top, eV": 1.85}, {"from": "E", "to": "D", "in which": "an atom of C moves 0.99 Å and an atom of C moves 0.98 Å", "top, eV": 2.1}, {"from": "D", "to": "C", "in which": "an atom of C moves 1.62 Å", "top, eV": 2.2}, {"from": "C", "to": "L", "in which": "an atom of C moves 0.75 Å", "top, eV": 1.75}, {"from": "L", "to": "M", "in which": "an atom of C moves 1.98 Å", "top, eV": 4.23}, {"from": "M", "to": "N", "in which": "an atom of C moves 0.38 Å and an atom of C moves 0.33 Å", "top, eV": 4.15}, {"from": "N", "to": "O", "in which": "the guest moves 2.04 Å", "top, eV": 5.88}, {"from": "O", "to": "P", "in which": "an atom of C moves 1.65 Å", "top, eV": 5.78}, {"from": "P", "to": "Q", "in which": "an atom of C moves 0.85 Å and the guest moves 0.83 Å", "top, eV": 5.49}, {"from": "Q", "to": "R", "in which": "an atom of C moves 2.05 Å", "top, eV": 5.55}, {"from": "R", "to": "S", "in which": "an atom of C moves 1.24 Å", "top, eV": 1.89}, {"from": "S", "to": "B", "in which": "an atom of C moves 2.03 Å", "top, eV": 2.42}]}, "run_times": ["r²SCAN relaxation of the perfect supercell, in our DFT code (128 atoms): 61 s on 16 vCPUs (AMD EPYC).", "r²SCAN single points at the full cutoff, on the fine mesh with a search for lower electronic states, and on the coarse mesh, in our DFT code, 2 runs (127 to 128 atoms): 325 to 355 s each on 32 vCPUs (AMD EPYC).", "single points in PBEsol, RPBE, optB86b-vdW, in our DFT code, 2 runs (127 to 128 atoms): 92 to 114 s each on 8 vCPUs (AMD EPYC).", "relaxations of a reference crystal or molecule in each functional, in our DFT code, 8 runs (2 to 8 atoms): 4 to 14 s each on 8 vCPUs (AMD EPYC).", "a search for forms and paths with the learned potential PET-OMat-S 1.0, which only proposes structures (127 atoms): 3,629 s on 8 vCPUs (AMD EPYC).", "a stretch of the search for the lowest path, which is many r²SCAN relaxations and elastic bands, in our DFT code, 2 runs (127 atoms): 823 to 883 s each on one H100.", "a search for forms and paths with the learned potential PET-MAD-S 1.6, which only proposes structures (127 atoms): 11,386 s on 8 vCPUs (Intel Xeon).", "r²SCAN single points at the full cutoff, on the fine mesh with a search for lower electronic states, and on the coarse mesh, in our DFT code, 6 runs (127 to 128 atoms): 27 to 33 s each on one H100.", "single points in PBEsol, RPBE, optB86b-vdW, in our DFT code, 2 runs (127 to 128 atoms): 11 to 25 s each on one H100.", "a search for single sites' forms with the learned potential PET-OMat-S 1.0, which only proposes structures, 2 runs (127 to 128 atoms): 90 to 456 s each on 4 vCPUs (AMD EPYC).", "r²SCAN relaxations of one site, in our DFT code, 2 runs (127 to 128 atoms): 76 to 619 s each on 8 vCPUs (AMD EPYC)."]}